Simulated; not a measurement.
{"formula": "Co2ZnSn4", "space_group": "R-3m", "property": "relaxed structure and formation energy", "method": {"name": "r²SCAN", "program": "dft", "known_error": "On alloys and other crystals with few anions or none in our tests, it missed measured formation enthalpies by 0.05 eV per atom and volumes by 1.5% on average. Its competing phases and elements may have used any of our builds. Put on one zero, their energies agreed within 0.13 meV per atom in nine of ten, but about one magnetic run in fifty ended in another state."}, "notes": ["A learned potential took the relaxation's first steps, and DFT finished it. No distortion of lower symmetry was looked for, except any that an order of spins or orbitals brings, so the crystal may be unstable against one.", "The values with spin–orbit coupling rest on a further run, with no atom moved. All the others leave it out.", "The hull is built from a list of measured and predicted phases of these elements, in the same method. Most of those were relaxed by a learned potential and then loosely by DFT, which in a few left the potential's cell as it was.", "In our tests the cohesive energies of 22 transition metals missed by 0.4 eV per atom on average, and a compound carries its elements' errors in proportion.", "The states at the Fermi level are averaged over about 0.1 eV.", "A label such as Sn1 counts that element's sites, in the structure's order.", "Our list of phases has no other structure of this formula, so none was compared.", "r²SCAN puts the magnetic metals Cr, Fe and Co too low in energy beside many of their compounds, so one that has been made can seem unstable, most of all where that element is among its competing phases. In our tests, the formation energies of CoSb, Co₂P, Zr₂Co, HfCo₂, FeGe, FeSi and Cr₃Si lay about 0.1 to 0.2 eV per atom above measured ones, but those of Pt's alloys with Cr or Fe (CrPt₃, FePt, FePt₃ and Fe₃Pt) lay about as far below. r²SCAN puts grey tin, the reference for Sn, about 0.1 eV per atom too far below white tin, the metal (against the real difference in Mehl et al., arXiv:2010.07168). So a metal's formation energy can be about 0.1 eV too high for each Sn atom, as our fit to measured intermetallics also finds, with a wide scatter. That changes its energy above the hull only where elemental Sn is a competing phase."], "values": {"formation_energy_eV_per_atom": 0.046, "energy_above_hull_meV_per_atom": 63, "cohesive_energy_eV_per_atom": 3.38, "band_gap_eV": 0.0, "states_at_fermi_level_per_eV_per_atom": 0.44, "unenhanced_sommerfeld_coefficient_mJ_per_K2_per_mol_of_atoms": 1.05, "density_g_per_cm3": 8.2, "volume_Å3_per_atom": 19.05, "magnetic_order": "none", "formation_energy_with_spin_orbit_eV_per_atom": 0.048, "band_gap_with_spin_orbit_eV": 0.0, "states_at_fermi_level_with_spin_orbit_per_eV_per_atom": 0.45, "dimensions_of_bonding": 3, "is_polar": false, "nearest_neighbours_Å": {"Co–Zn": 2.5, "Co–Sn": 2.62}, "neighbours": {"Co": "1 Zn at 2.50 Å and 7 Sn (6 at 2.62 and 1 at 2.72 Å)", "Zn": "2 Co at 2.50 Å (180° apart) and 6 Sn at 2.87 Å", "Sn1": "4 Co (3 at 2.62 and 1 at 2.72 Å) and 6 Sn (3 at 3.00 and 3 at 3.11 Å)", "Sn2": "3 Co at 2.62 Å, 3 Zn at 2.87 Å and 3 Sn at 3.11 Å"}, "lowest_mixture_of_other_formulas": [{"formula": "Sn", "share_of_atoms": 0.571}, {"formula": "Co2Zn3", "space_group": "P4_132", "share_of_atoms": 0.238, "formation_energy_eV_per_atom": -0.069, "structure_is_from": "our own calculations"}, {"formula": "Co", "share_of_atoms": 0.191}], "energy_above_that_mixture_meV_per_atom": 63}, "structure": {"cell": {"a": 4.214, "c": 26.013}, "sites": [["Co", "6c", 0, 0, 0.096], ["Zn", "3a", 0, 0, 0], ["Sn", "6c", 0, 0, 0.2005], ["Sn", "6c", 0, 0, 0.3919]], "relaxed_in": "r²SCAN", "before_relaxation": {"source": "a calculated one from the Alexandria database", "space_group": "R-3m", "cell": {"a": 4.255, "c": 26.29}, "sites": [["Co", "6c", 0, 0, 0.0959], ["Zn", "3a", 0, 0, 0], ["Sn", "6c", 0, 0, 0.2007], ["Sn", "6c", 0, 0, 0.3918]]}}, "notes_on_the_results": {"notes": ["The formation energy is relative to ferromagnetic fcc Co (lower in r²SCAN than its usual form), hcp Zn and grey Sn.", "The relaxed crystal is itself among the listed phases, one from Alexandria.", "No lower state came from starting with parallel or opposed spins."]}, "run_times": {"relaxation_and_ground_state": ["The learned potential PET-OMat, first guess at the structure, which DFT may not use (7 atoms): 8 s on 4 vCPUs (AMD EPYC).", "r²SCAN single point, 10 runs: from 9 s (7 atoms, 81 k-points, spin-polarised) to 23 s (7 atoms, 338 k-points, spin-polarised, light settings) on 4 vCPUs (AMD EPYC), summing to 2.5 min.", "r²SCAN single point, 2 runs (14 atoms, 196 k-points, spin-polarised, light settings): 14 to 18 s each on 16 vCPUs (AMD EPYC).", "r²SCAN relaxation (7 atoms, 338 k-points, 5 steps): 16 s on 4 vCPUs (AMD EPYC).", "r²SCAN single point with band energies (7 atoms, 392 k-points, bands at 208 k-points): 8 s on 16 vCPUs (AMD EPYC).", "r²SCAN single point with density of states (7 atoms, 196 k-points, 1,568-point k-mesh for the density of states): 14 s on 4 vCPUs (AMD EPYC).", "r²SCAN+SOC single point with density of states (7 atoms, 196 k-points, 1,568-point k-mesh for the density of states): 21 s on 16 vCPUs (AMD EPYC).", "Together these used 29 vCPU-minutes."]}}